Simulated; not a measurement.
{"series": "The residual resistivity of W (bcc) with H between the sites", "what_changes": "their number", "about": "These values are gathered from the members' own records, and the series may have further members that aren't given here. A pair of members is compared in the methods that have both. The methods disagree on it if two put it in opposite orders, each by more than any stated margin, and it's otherwise too close to tell if one is within that margin. Signs are counted likewise. A percentage is null where the mean size is within the margin. Agreement between methods doesn't show that they're right.", "quantities": [{"quantity": "the residual resistivity, in µΩ·cm", "methods_and_checks": ["The Kubo–Greenwood formula on plane-wave DFT in VASP, with our own extrapolation from an added scattering rate η to none, in three random supercells of about 200 sites, with their atoms at rest after relaxations by a learned potential and then PBEsol. That potential alone chose the place between the sites. The cells' scatter leaves a value unsure by several per cent or more, in all the methods alike, so close members' order is unsure. We didn't calculate whether a crystal would hold so much disorder. We compared about 680 of our results with about 3 defects for each 100 sites, in PBEsol, with the dilute limit by another method and program, which they needn't match exactly. In hosts with ample carriers, about 530 defects with no spin gave a median of 0.99 times that limit, with four fifths between 0.78 and 1.22 times, and all between 0.3 and 2.5. Another 70 weak scatterers, whose limit is under 5 µΩ·cm, gave 0.8 to 2.3 times, and 34 that were run with spin 0.2 to 1.9. In semimetals and other hosts with few carriers, 46 gave 0.1 to 3.3 times. That leaves out the cases that we call unresolved and ten whose guests lay in another place, and no larger amount was compared. The functionals share these errors, so their spread is no bound on them. This method narrowly passed its lab check on crystals. r²SCAN (or PBEsol, for three with moments) was off by a factor of 1.32 on average, where our limit for passing is 1.35, against the measured residual resistivities of 21 crystals with 2 to 26% of vacancies or solutes. It gave 0.6 to 1.3 times the measured value, but 3.5 times for one nitride whose perfect crystal is unstable. It put in the right order all ten pairs that differ only in amount, and whose measured values differ by over 20%. None had interstitials or exchanged atoms, and none was of NiAl, TiN, Ru, Mo, Rh or Ir."], "members": [{"member": "3.0 for each 100 of all its sites", "note": "In r²SCAN, PBEsol and LDA a higher range of η moves the value by over 20%.", "r²SCAN": 1.8, "PBEsol": 2.0, "LDA": 2.0}, {"member": "6.0 for each 100 of all its sites", "note": "In PBEsol a higher range of η moves the value by over 20%.", "r²SCAN": 4.4, "PBEsol": 4.3, "LDA": 4.4}, {"member": "12.0 for each 100 of all its sites", "r²SCAN": 8.5, "PBEsol": 8.6, "LDA": 8.6}], "agreement": {"margin": 2.0, "all methods": {"on_each_member's_sign": {"agree": 2, "disagree": 0, "too_close_to_tell": 1}, "on_each_pair's_order": {"agree": 3, "disagree": 0}}, "PBEsol against r²SCAN": {"on_each_member's_sign": {"agree": 2, "disagree": 0, "too_close_to_tell": 1}, "on_each_pair's_order": {"agree": 3, "disagree": 0}, "mean_difference": 0.0667, "mean_absolute_difference_as_percent_of_the_mean_size": 2.7, "mean_absolute_difference_in_changes_between_members_as_percent_of_their_mean_size": 4.5}, "LDA against r²SCAN": {"on_each_member's_sign": {"agree": 2, "disagree": 0, "too_close_to_tell": 1}, "on_each_pair's_order": {"agree": 3, "disagree": 0}, "mean_difference": 0.1, "mean_absolute_difference_as_percent_of_the_mean_size": 2.0, "mean_absolute_difference_in_changes_between_members_as_percent_of_their_mean_size": 3.0}}}]}